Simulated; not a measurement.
{"formula": "SrPdSn2", "space_group": "R-3m", "property": "Mössbauer parameters", "of": {"nucleus": "119Sn"}, "method": {"name": "r²SCAN", "program": "dft", "known_error": "In our tests its isomer shifts missed 27 measured ones by 0.12 mm/s on average, and its splittings were typically a quarter off, and too large for tin(II)."}, "notes": ["The parameters are for atoms at rest. Velocities are for the γ ray of 23.87 keV. The splitting has the sign of eQVzz, for the excited level's tabulated quadrupole moment Q of −132 mb (Stone, IAEA, INDC(NDS)-0833, 2021).", "The isomer shift is against CaSnO₃ or SnO₂, from the density at the nucleus by a straight line that is fitted to the measured shifts of 27 sites. How well it ranks similar crystals hasn't been tested.", "Spin–orbit coupling is left out, which can move the gradients at and beside Sn. In our tests it moved some heavy elements' by next to nothing, and Bi's in Bi₂Se₃ by over half."], "values": {"sites": {"Sn": {"isomer_shift_mm_per_s": 1.99, "quadrupole_splitting_mm_per_s": 0.05, "Vzz_1e21_V_per_m2": -0.57, "asymmetry": 0, "Vzz_axis": "along c"}}}, "structure": {"cell": {"a": 4.524, "c": 18.022}, "sites": [["Sr", "3a", 0, 0, 0], ["Pd", "3b", 0, 0, 0.5], ["Sn", "6c", 0, 0, 0.2152]], "relaxed_in": "r²SCAN", "starting_structure": "a calculated one from the Alexandria database"}, "ground_state": {"method": "r²SCAN", "program": "dft", "energy_above_hull_meV_per_atom": 22, "magnetic_order": "none"}, "notes_on_the_results": {"notes": ["By Löwdin's projections, Sn's valence shell holds 1.37 s and 2.78 p electrons, of which the p orbital along the axis of Vzz holds 0.95 electrons, and the two across it 0.91 each on average. These counts move charge from anions to cations, so they compare only between sites with like neighbours, and to about 0.03 electron. In our tests an imbalance of under 0.2 electron followed the gradient poorly. In a few test crystals an s electron was worth about +3.6 mm/s of shift, and a p electron −0.4.", "The remaining notes are on the crystal's structure and ground state.", "The crystal lies 22 meV per atom above another structure of this formula, one built by analogy with a form of SrNiSn₂, in space group Cmcm."]}, "run_times": {"this_property": ["r²SCAN single point with electric field gradients, 2 runs (4 atoms): 7 s (5,324 k-points) and 14 s (10,976 k-points) on 16 vCPUs (AMD EPYC).", "r²SCAN single point (4 atoms, 2,646 k-points): 23 s on 4 vCPUs (AMD EPYC).", "Together these used 7.1 vCPU-minutes."]}}